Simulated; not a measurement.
{"molecule": "GeMe3(acac)", "what": "The cross section and rate for the ionisation of (acetylacetonato)trimethylgermane by electrons, with its polarisability, in the gas", "formula": "C8H16GeO2", "ligands": {"Me": "methyl", "acac": "acetylacetonato"}, "about": "Each species is calculated as one molecule in vacuum, in its lowest form found. Molecules are chosen to fill series, and some have never been made.", "series": ["The ions of MMe3(acac), in the gas", "The ions of GeMe3X, in the gas"], "method": {"structure": "The lowest form found of the neutral, a singlet, from starts that the learned potential OrbMol-v2 proposed. It was relaxed in ωB97X-D3(BJ), in PySCF.", "cross_section": "The binary-encounter-Bethe (BEB) model of Kim and Rudd (Phys. Rev. A 50, 3954), a formula with no fitted constant, on the binding and kinetic energies of Hartree–Fock orbitals from PySCF 2.15.1. Those are in def2-TZVP. The level with the largest share (98%) of the orbital that ωB97X-D3(BJ)'s ion lacks is moved to ωB97M-V's vertical ionisation energy, as is any that lies above that, and the others keep Hartree–Fock's energies, which are often too deep. The rates depend strongly on those levels, so they're rougher than the peak. It's the total over all the ions that a collision gives, but leaves out excitation followed by autoionisation. Orbitals of like energies are listed together. Atoms beyond Ne have that basis uncontracted, and SBKJC core potentials, after Huo and Kim (Chem. Phys. Lett. 319, 576). Ionisation from those cores is left out.", "on_G₀W₀'s_levels": "The same sum, on ωB97X-D3(BJ)'s orbitals in that basis, with their binding energies from PySCF's G₀W₀ (density-fitted, by analytic continuation), and with no level moved. Each estimates a band of the photoelectron spectrum, without spin–orbit coupling, though beyond about 20 eV a real band often breaks up into satellites. Levels that DFT puts deeper than 40 eV only keep DFT's energies, and are marked so. A level's make-up is Löwdin's, in the free atoms' orbitals.", "dipole_and_polarisability": "ωB97M-V without its VV10 term, in PySCF, with all electrons in x2c-TZVPPall and diffuse functions. The polarisability is the electronic part alone, from the dipole in small static fields."}, "checks_against_measurements": ["On 13 measured peak cross sections of main-group molecules (etchants, CO2 and halides of Si, Ga, Ge and Sn), BEB on Hartree–Fock's levels is off by a mean of 1.54 Å² (20.6%), and it misses the limits that were set beforehand (20% in values, 50% in their differences, and 85% of those with the right sign). Its mean signed error is -9.8%, and its largest is 3.71 Å². Its differences between related molecules are 38% off, and 10 of the 11 that are clearly not zero have the right sign. On those 13, BEB on G₀W₀'s levels is off by 22.7%, and misses the limits too. On 7 more (alcohols, oxides of nitrogen and C2H2), which are too few to judge, the two are off by 12.5% and 20.6%, or 16.1% and 19.5% with a rough value for SiMe4.", "The rates, and the cross sections away from the peak, aren't checked.", "On 240 measured photoelectron bands up to 20 eV, of 50 small closed-shell molecules with no metal (matched in order), G₀W₀ is off by a mean of 0.24 eV (1.6%) and at most 1.0 eV, which passes the limit of 3% that was set beforehand. On 58 measured first bands of closed shells, many with heavy atoms, G₀W₀ is off by a mean of 0.15 eV (1.3%) and at most 0.5 eV, which passes the limit of 3% that was set beforehand. Radicals' aren't checked.", "On 16 measured polarisabilities (of hydrides, halides, three metallocenes and OsO4), ωB97M-V is off by a mean of 0.31 Å³ (3.6%), which passes the limit of 6% that was set beforehand, as do its trends. It had no case like this one, so this counts as unchecked."], "vertical_ionisation_energy_eV": {"ωB97M-V": 8.45, "PBE0-D3(BJ)": 8.32, "r²SCAN-D4": 8.18, "B2GP-PLYP-D3(BJ)": 8.52}, "Hartree–Fock_orbitals_[binding_eV,kinetic_eV,electrons]": [[9.2, 37.6, 2, "moved to the ionisation energy"], [10.7, 39.3, 2], [11.1, 51.3, 2], [11.3, 28.9, 2], [12.9, 49.4, 2], [13.4, 44.6, 2], [14.0, 38.7, 2], [14.4, 30.6, 4], [14.5, 33.3, 2], [14.6, 29.2, 2], [15.0, 28.9, 4], [15.2, 25.1, 2], [15.4, 29.4, 4], [16.0, 29.0, 2], [16.3, 41.2, 2], [16.4, 30.3, 2], [17.0, 34.7, 2], [17.9, 36.6, 2], [18.2, 48.7, 2], [20.4, 45.0, 2], [21.9, 45.9, 2], [24.9, 32.9, 4], [25.8, 36.8, 2], [26.1, 29.9, 2], [27.4, 39.3, 2], [28.9, 43.8, 2], [37.3, 70.0, 4], [305.9, 435.9, 16], [558.9, 794.4, 4]], "BEB_cross_section_Å²": {"10 eV": 0.28, "12 eV": 0.909, "15 eV": 2.57, "20 eV": 7.98, "30 eV": 16.4, "50 eV": 23.7, "70 eV": 25.5, "100 eV": 25.1, "200 eV": 20.2, "500 eV": 12.0, "1000 eV": 7.27}, "its_peak": {"eV": 78, "Å²": 25.7}, "BEB_rate_coefficient_for_Maxwellian_electrons_m³_per_s": {"kT = 2 eV": {"value": 5.5e-16, "with_the_methods'_highest_and_lowest_ionisation_energies": [5.3e-16, 6.1e-16]}, "kT = 3 eV": {"value": 4.3e-15, "with_the_methods'_highest_and_lowest_ionisation_energies": [4.2e-15, 4.5e-15]}, "kT = 5 eV": {"value": 2.9e-14, "with_the_methods'_highest_and_lowest_ionisation_energies": [2.9e-14, 3e-14]}, "kT = 10 eV": {"value": 1.6e-13, "with_the_methods'_highest_and_lowest_ionisation_energies": [1.6e-13, 1.6e-13]}}, "on_G₀W₀'s_levels": {"G₀W₀_levels_[binding_eV,kinetic_eV,electrons,make-up]": [[8.7, 42.6, 2, "63% C 2p, 32% O 2p"], [9.3, 60.7, 2, "66% O 2p, 27% C 2p"], [10.1, 39.8, 2, "56% C 2p, 22% O 2p"], [10.7, 29.0, 2, "68% C 2p"], [11.3, 47.8, 2, "48% O 2p, 32% C 2p"], [12.3, 46.3, 2, "49% O 2p, 34% C 2p"], [12.8, 40.1, 2, "43% C 2p, 31% O 2p"], [13.2, 40.8, 2, "48% C 2p, 26% H 1s"], [13.5, 33.8, 2, "54% C 2p, 31% H 1s"], [13.6, 29.6, 4, "58% C 2p, 35% H 1s"], [13.9, 29.8, 4, "56% C 2p, 32% H 1s"], [14.3, 25.2, 2, "59% C 2p, 34% H 1s"], [14.3, 29.2, 4, "57% C 2p, 33% H 1s"], [14.6, 40.8, 2, "53% C 2p, 28% O 2p"], [15.0, 28.4, 4, "60% C 2p"], [15.4, 34.1, 2, "54% C 2p, 21% O 2p"], [16.1, 41.1, 4, "45% C 2p, 25% O 2p"], [18.2, 43.1, 2, "39% C 2p, 26% O 2p"], [19.3, 46.0, 2, "28% C 2p, 24% C 2s"], [21.9, 33.8, 4, "51% C 2s, 38% H 1s"], [22.5, 38.5, 2, "45% C 2s, 28% C 2p"], [22.8, 29.5, 2, "47% C 2s, 31% H 1s"], [23.8, 40.2, 2, "48% C 2s, 22% C 2p"], [24.7, 44.3, 2, "54% C 2s, 20% C 2p"], [31.3, 70.3, 4, "57% O 2s"], [279.8, 435.5, 16, "99% C 1s", "DFT's"], [522.5, 793.8, 4, "100% O 1s", "DFT's"]], "BEB_cross_section_Å²": {"10 eV": 0.275, "12 eV": 1.23, "15 eV": 3.81, "20 eV": 10.4, "30 eV": 19.9, "50 eV": 27.7, "70 eV": 29.4, "100 eV": 28.6, "200 eV": 22.7, "500 eV": 13.3, "1000 eV": 8.08}, "its_peak": {"eV": 74, "Å²": 29.4}, "BEB_rate_coefficient_for_Maxwellian_electrons_m³_per_s": {"kT = 2 eV": 7.2e-16, "kT = 3 eV": 5.7e-15, "kT = 5 eV": 3.8e-14, "kT = 10 eV": 2e-13}, "agreement": "Its first level, at 8.70 eV, is 3% above ωB97M-V's vertical ionisation energy. Its peak is 15% above that on Hartree–Fock's levels, and its rate at kT = 3 eV is 33% above theirs."}, "in_ωB97M-V": {"dipole_moment_D": 1.72, "mean_polarisability_Å³": 20.6}, "atoms_in_ωB97X-D3(BJ)_Å": "Ge 0.000 0.000 0.000; C 1.328 0.402 1.350; H 2.326 0.330 0.894; H 1.261 -0.320 2.178; H 1.202 1.424 1.729; C -1.582 1.117 -0.146; H -1.745 1.391 -1.199; H -1.459 2.041 0.433; H -2.465 0.567 0.213; C -0.551 -1.864 0.186; H -1.054 -2.015 1.154; H 0.324 -2.530 0.141; H -1.248 -2.148 -0.617; C 0.847 4.297 -2.166; C 0.810 2.828 -1.787; O 0.947 2.490 -0.613; C 0.626 1.883 -2.880; C 0.686 0.522 -2.763; C 0.646 -0.363 -3.982; O 0.819 -0.169 -1.647; H 0.999 4.911 -1.269; H 1.660 4.483 -2.886; H -0.097 4.582 -2.657; H 0.521 2.292 -3.887; H 0.575 0.213 -4.914; H 1.557 -0.983 -4.005; H -0.211 -1.051 -3.907", "run_times": ["ωB97X-D3(BJ) relaxations of a neutral species, with its vibrations, and its single points in four functionals and with spin–orbit coupling, and its ions at that structure, its Hartree–Fock orbitals and its dipole in small fields, in PySCF (27 atoms): 1,648 s on 16 vCPUs (AMD EPYC).", "ωB97X-D3(BJ) single points of a neutral and its cation, with the neutral's Hartree–Fock orbitals and G0W0 levels, in PySCF (27 atoms): 227 s on 16 vCPUs (Intel Xeon)."]}